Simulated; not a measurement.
{"material": "amorphous Si₅₇Y₂₇Zr₁₆ oxide", "nominal_atomic_percent": {"O": 65.1, "Si": 19.9, "Y": 9.42, "Zr": 5.58}, "how_its_cells_were_made": "The learned potential PET-MAD-S 1.6 cooled 6 melts of about 101 atoms (starting temperature 3600 to 4500 K) at 78 to 98 K/ps, with its pressure corrected to DFT's, to 45% of their starting temperature, and then to 300 K in a few ps. VASP, in r²SCAN+rVV10 without spin, then relaxed each glass's atoms and volume at 0 K. Springs kept the hot anions from pairing. So fast a quench leaves more disorder than a real glass has, and the composition may really crystallise or unmix.", "cell": "Number 4 of 6. One cell's values scatter about the glass's.", "atoms_in_the_cell": {"O": 65, "Si": 20, "Y": 10, "Zr": 5}, "structure": {"method": "A learned potential's quench, last relaxed in r²SCAN+rVV10 by our DFT code.", "cubic_cell_side_angstrom": 11.109, "positions_angstrom": {"O": [[8.42, 4.57, 2.27], [10.97, 9.13, 4.58], [1.12, 9.94, 6.72], [10.25, 8.89, 9.17], [5.95, 0.74, 7.36], [4.58, 9.14, 1.88], [10.3, 7.19, 6.46], [1.82, 5.62, 2.48], [2.19, 5.38, 10.82], [8.56, 8.11, 4.69], [10.6, 6.6, 3.14], [6.51, 3.87, 4.5], [6.47, 8.58, 11.0], [10.28, 0.89, 6.15], [4.31, 10.94, 9.35], [9.26, 9.58, 6.59], [3.03, 7.58, 0.59], [5.87, 9.32, 7.97], [1.77, 4.47, 8.29], [2.81, 10.18, 0.44], [8.69, 0.01, 8.45], [7.82, 7.79, 2.17], [9.65, 2.45, 3.72], [5.99, 5.34, 6.52], [6.45, 1.17, 4.77], [8.44, 11.03, 3.9], [1.83, 6.61, 4.76], [4.23, 5.64, 3.89], [8.62, 5.06, 5.85], [3.46, 2.46, 7.58], [9.78, 0.47, 10.7], [0.66, 2.12, 10.72], [1.51, 7.65, 9.55], [10.44, 6.2, 9.25], [0.02, 4.77, 0.79], [1.12, 0.7, 8.43], [3.25, 4.66, 6.09], [0.36, 4.49, 4.49], [3.69, 1.74, 5.13], [1.3, 2.73, 6.35], [2.15, 8.89, 2.82], [7.85, 2.55, 6.89], [7.49, 2.04, 2.38], [7.69, 4.73, 8.56], [4.09, 10.4, 4.14], [7.18, 0.02, 10.46], [3.67, 10.59, 6.88], [7.63, 7.35, 8.0], [4.08, 1.64, 0.18], [4.01, 6.77, 9.31], [6.13, 8.76, 4.03], [3.28, 1.25, 2.53], [6.91, 6.28, 4.16], [8.28, 2.38, 9.58], [6.14, 10.97, 2.49], [8.2, 6.62, 0.02], [1.78, 0.22, 4.57], [0.12, 0.59, 1.82], [5.88, 6.29, 1.37], [2.33, 3.35, 1.31], [9.63, 2.61, 1.06], [9.93, 3.75, 7.96], [4.86, 3.36, 2.04], [3.85, 7.36, 5.97], [10.76, 7.56, 0.36]], "Si": [[2.43, 3.66, 7.1], [1.63, 4.8, 1.14], [10.66, 1.44, 0.6], [8.84, 3.0, 2.42], [2.94, 8.93, 1.46], [5.24, 9.79, 3.19], [7.08, 5.12, 5.37], [3.66, 2.46, 1.5], [3.24, 0.71, 4.02], [11.02, 7.62, 9.88], [7.19, 0.82, 3.39], [2.75, 6.86, 10.27], [8.33, 3.32, 8.24], [3.35, 6.02, 5.18], [0.77, 5.81, 3.74], [4.96, 10.68, 7.87], [7.39, 7.78, 3.74], [8.43, 0.81, 9.86], [9.87, 8.45, 5.56], [6.96, 7.31, 0.77]], "Y": [[5.42, 2.59, 6.2], [2.39, 0.71, 10.22], [7.82, 9.06, 9.25], [2.11, 8.9, 5.0], [5.26, 10.66, 0.18], [10.28, 3.23, 5.69], [0.26, 4.11, 9.65], [5.31, 7.1, 7.67], [7.98, 0.37, 6.25], [10.64, 0.17, 3.84]], "Zr": [[2.15, 0.82, 6.65], [10.73, 10.52, 7.8], [9.06, 6.06, 7.69], [5.72, 4.91, 2.81], [9.71, 6.18, 1.41]]}}, "density": {"method": "The volume that VASP's r²SCAN+rVV10 gave after the learned potential's quench.", "known_error": "It was 4% from the measured density (root mean square) in 45 oxide glasses and dense films.", "g_per_cm3": 3.57}, "thermal_conductivity": {"method": "Calculated by the harmonic theory of Allen and Feldman, in r²SCAN+rVV10 without spin, by our plane-wave PAW DFT code. That relaxed the cell's atoms again at its volume, to 0.003 eV/Å, and found its force constants by perturbation theory, at 500 eV and Γ. They were interpolated to 4×4×4 wavevectors, with the long-ranged forces of the Born charges. A mode's diffusivity sums its couplings to the others by the heat flux, and we gave that sum's delta function a Gaussian's standard deviation of 1.3 meV, which is four spacings of the lower half of the modes. The modes have Bose–Einstein statistics, and the structure is frozen at every temperature. Anharmonicity, the long free paths of sound waves, any electrons' heat and a film's interfaces are left out.", "known_error": "It usually reads low, and it failed its check on films. For about 55 bulk oxide glasses at room temperature, it gave a median 0.8 of the measured value, and 0.65 to 1.1 for eight in ten. About a quarter of those were measured as diffusivities, which we multiplied by our own heat capacities. For 19 oxide and nitride films the median was 0.8 too, but that range was 0.5 to 1.6, and it predicted the changes between one laboratory's films no better than assuming none. In–Zn and In–Ga–Zn oxides read 0.45 to 0.75, and no oxide of Hf or Zr could be checked. Other temperatures are nearly unchecked, and the cold values can be much lower still, as Si₃N₄'s was at 100 K.", "at_300_k_w_per_m_k": 0.742, "along_x_y_and_z_at_300_k_w_per_m_k": [0.755, 0.73, 0.742], "by_temperature_w_per_m_k": {"100 K": 0.411, "150 K": 0.545, "200 K": 0.634, "250 K": 0.696, "300 K": 0.742, "400 K": 0.804, "500 K": 0.842, "600 K": 0.867}}, "dielectric_response": {"method": "Perturbation theory in r²SCAN+rVV10 by our DFT code, on a shifted 2×2×2 mesh, with the ions' part from the harmonic modes at Γ. One soft mode can dominate that part in a cell.", "known_error": "These weren't themselves checked against measurements. In 356 oxide cells both constants were a median 2% above those of a method in VASP, whose static constant erred by about 25% against measured oxides. That one was 1.6 to 1.8 times too high for five of nine films with much La or Zr, and only 0.4 to 0.6 of the four highest measured constants, those of Nb₂O₅, SrTa₂O₆, LaLuO₃ and a bismuth borate.", "electronic_dielectric_constant": 2.95, "static_dielectric_constant": 9.38, "mean_born_charges_e": {"O": -1.94, "Si": 3.33, "Y": 3.71, "Zr": 4.54}}, "run_times": ["r²SCAN+rVV10 relaxation, perturbation theory with a field and Allen–Feldman sums in our DFT code (100 atoms): 477 s on 16 vCPUs (AMD EPYC)."]}